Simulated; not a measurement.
{"material": "amorphous Al₀.₉Ta₀.₁O₁.₆ on 4H-SiC", "family": "amorphous insulators on GaN and silicon carbide", "design": {"channel": "4H-SiC", "host": "Al", "guest": "Ta", "share": 0.1, "nitrogen": 0}, "what": "one periodic stack of amorphous Al₀.₉Ta₀.₁O₁.₆ and 4H-SiC(0001), with two interfaces", "formula": "Al38Ta4C120H24O79Si120", "method": "Quenched from the melt with the learned potential PET-MAD, and partly relaxed in r²SCAN with the channel's inner planes held. The barriers use this stack's line-up, HSE06 edges for the channel, and dielectric-dependent PBE0 edges for the vibrating glass. The channel is two mirrored halves, whose backs are capped with hydrogen and face each other across a gap.", "check_against_measurements": {"summary": "Barriers for holes were compared with 18 photoemission values from three groups, mostly of simple oxides on GaN. A change of insulator within one group's values was 0.63 eV off, against 1.03 eV for predicting no change, but among the metal oxides alone it was hardly better than predicting no change. Barriers for electrons failed the same check (1.6 eV off, no better than no change), and oxynitrides, the interface's own dipole and the other properties are unchecked.", "properties": {"barrier for holes": {"bar": "missed, with an error in a change of 0.63 eV, where 0.5 was allowed and predicting no change gives 1.03", "least_change_taken_as_resolved": "0.65 eV"}}, "failed": {"barrier for electrons": "an error in a change of 1.63 eV, against a bar of 0.50 and 1.60 for predicting no change"}}, "known_limit": "Against 12 measured cases on GaN and SiC, ten of this method's conduction edges were within about 0.8 eV, as often high as low. MgO's was about 3 eV too low, and that of an oxide of Al and Ti 1.5 eV too high. So a change in the barrier for electrons between insulators was no better than predicting none.", "caveats": ["By our own rule, a cell is partly crystallised if its cations' strongest Bragg peak is over half a perfect crystal's. Glassy ones have 0.15 to 0.4 of it, and some lie between.", "The hybrid's gaps of these glasses can miss those of real films by about 2 eV either way. Silica's is 9.9 eV against a measured 8.9 (Afanas'ev and Stesmans, 2000), and MgO's barriers on GaN are 2.3 eV for holes and 0.1 for electrons, against a measured 1.2 and 2.8 (Supardan and colleagues, 2019)."], "against_photoemission": "This very pair wasn't compared. In the check's Al₂O₃ on 4H-SiC, the insulator's conduction edge over the channel's valence edge is 0.82 eV below one group's measured value, and the barrier for holes is 0.71 eV above one group's measured value. This design may miss by another amount.", "quench_ps": 13.8, "partly_crystallised": false, "strongest_bragg_peak_of_the_cations": 0.351, "barriers_ev": {"electrons": 0.979, "holes": 3.038}, "r2scan_gap_at_one_k_point_ev": 2.816, "largest_force_left_ev_angstrom": 0.12, "structure_from_learned_potential": {"lattice_angstrom": [[9.228, 5.328, 0.0], [-9.228, 5.328, 0.0], [0.0, 0.0, 44.751]], "sites_fractional": [["Si", 0.0023, 0.5033, 0.6122], ["Si", 0.1682, 0.834, 0.6117], ["Si", 0.9996, 0.0017, 0.6106], ["Si", 0.1682, 0.3377, 0.6107], ["Si", 0.3389, 0.6733, 0.6125], ["Si", 0.3302, 0.1695, 0.6158], ["Si", 0.5031, 0.5059, 0.6137], ["Si", 0.6717, 0.8411, 0.6115], ["Si", 0.5045, 0.0074, 0.6123], ["Si", 0.6755, 0.3401, 0.6132], ["Si", 0.8388, 0.6726, 0.6128], ["Si", 0.8346, 0.1696, 0.6122], ["C", 0.1712, 0.6685, 0.5982], ["C", 0.3361, 0.0064, 0.5999], ["C", 0.1693, 0.1694, 0.5984], ["C", 0.3374, 0.5061, 0.5984], ["C", 0.5028, 0.8393, 0.5985], ["C", 0.5016, 0.3355, 0.6013], ["C", 0.6701, 0.6718, 0.5992], ["C", 0.8348, 0.0047, 0.5971], ["C", 0.6695, 0.1716, 0.5983], ["C", 0.8364, 0.5057, 0.5981], ["C", 0.0028, 0.8363, 0.5977], ["C", 0.9998, 0.3352, 0.5981], ["Si", 0.1675, 0.6666, 0.5561], ["Si", 0.3339, 0.002, 0.5568], ["Si", 0.1677, 0.1669, 0.5562], ["Si", 0.3342, 0.5015, 0.5562], ["Si", 0.5001, 0.8342, 0.556], ["Si", 0.4998, 0.3332, 0.5573], ["Si", 0.6673, 0.6673, 0.5565], ["Si", 0.8334, 0.0009, 0.5555], ["Si", 0.6672, 0.1676, 0.5561], ["Si", 0.8336, 0.5009, 0.5562], ["Si", 0.0001, 0.8333, 0.5559], ["Si", 0.9995, 0.3333, 0.556], ["C", 0.1667, 0.5, 0.5422], ["C", 0.3333, 0.8333, 0.5422], ["C", 0.1667, 1.0, 0.5422], ["C", 0.3333, 0.3333, 0.5422], ["C", 0.5, 0.6667, 0.5422], ["C", 0.5, 0.1667, 0.5422], ["C", 0.6667, 0.5, 0.5422], ["C", 0.8333, 0.8333, 0.5422], ["C", 0.6667, 1.0, 0.5422], ["C", 0.8333, 0.3333, 0.5422], ["C", 0.0, 0.6667, 0.5422], ["C", 0.0, 0.1667, 0.5422], ["Si", 0.1667, 0.5, 0.4998], ["Si", 0.3333, 0.8333, 0.4998], ["Si", 0.1667, 1.0, 0.4998], ["Si", 0.3333, 0.3333, 0.4998], ["Si", 0.5, 0.6667, 0.4998], ["Si", 0.5, 0.1667, 0.4998], ["Si", 0.6667, 0.5, 0.4998], ["Si", 0.8333, 0.8333, 0.4998], ["Si", 0.6667, 1.0, 0.4998], ["Si", 0.8333, 0.3333, 0.4998], ["Si", 0.0, 0.6667, 0.4998], ["Si", 0.0, 0.1667, 0.4998], ["C", 0.1667, 0.6667, 0.4858], ["C", 0.3333, 0.0, 0.4858], ["C", 0.1667, 0.1667, 0.4858], ["C", 0.3333, 0.5, 0.4858], ["C", 0.5, 0.8333, 0.4858], ["C", 0.5, 0.3333, 0.4858], ["C", 0.6667, 0.6667, 0.4858], ["C", 0.8333, 0.0, 0.4858], ["C", 0.6667, 0.1667, 0.4858], ["C", 0.8333, 0.5, 0.4858], ["C", 0.0, 0.8333, 0.4858], ["C", 0.0, 0.3333, 0.4858], ["Si", 0.1667, 0.6667, 0.4436], ["Si", 0.3333, 0.0, 0.4436], ["Si", 0.1667, 0.1667, 0.4436], ["Si", 0.3333, 0.5, 0.4436], ["Si", 0.5, 0.8333, 0.4436], ["Si", 0.5, 0.3333, 0.4436], ["Si", 0.6667, 0.6667, 0.4436], ["Si", 0.8333, 0.0, 0.4436], ["Si", 0.6667, 0.1667, 0.4436], ["Si", 0.8333, 0.5, 0.4436], ["Si", 0.0, 0.8333, 0.4436], ["Si", 0.0, 0.3333, 0.4436], ["C", 1.0, 0.5, 0.4296], ["C", 0.1667, 0.8333, 0.4296], ["C", 0.0, 0.0, 0.4296], ["C", 0.1667, 0.3333, 0.4296], ["C", 0.3333, 0.6667, 0.4296], ["C", 0.3333, 0.1667, 0.4296], ["C", 0.5, 0.5, 0.4296], ["C", 0.6667, 0.8333, 0.4296], ["C", 0.5, 1.0, 0.4296], ["C", 0.6667, 0.3333, 0.4296], ["C", 0.8333, 0.6667, 0.4296], ["C", 0.8333, 0.1667, 0.4296], ["Si", 1.0, 0.5, 0.3873], ["Si", 0.1667, 0.8333, 0.3873], ["Si", 0.0, 0.0, 0.3873], ["Si", 0.1667, 0.3333, 0.3873], ["Si", 0.3333, 0.6667, 0.3873], ["Si", 0.3333, 0.1667, 0.3873], ["Si", 0.5, 0.5, 0.3873], ["Si", 0.6667, 0.8333, 0.3873], ["Si", 0.5, 1.0, 0.3873], ["Si", 0.6667, 0.3333, 0.3873], ["Si", 0.8333, 0.6667, 0.3873], ["Si", 0.8333, 0.1667, 0.3873], ["C", 0.1667, 0.6667, 0.3732], ["C", 0.3333, 0.0, 0.3732], ["C", 0.1667, 0.1667, 0.3732], ["C", 0.3333, 0.5, 0.3732], ["C", 0.5, 0.8333, 0.3732], ["C", 0.5, 0.3333, 0.3732], ["C", 0.6667, 0.6667, 0.3732], ["C", 0.8333, 0.0, 0.3732], ["C", 0.6667, 0.1667, 0.3732], ["C", 0.8333, 0.5, 0.3732], ["C", 0.0, 0.8333, 0.3732], ["C", 0.0, 0.3333, 0.3732], ["H", 0.1667, 0.6667, 0.3493], ["H", 0.3333, 0.0, 0.3493], ["H", 0.1667, 0.1667, 0.3493], ["H", 0.3333, 0.5, 0.3493], ["H", 0.5, 0.8333, 0.3493], ["H", 0.5, 0.3333, 0.3493], ["H", 0.6667, 0.6667, 0.3493], ["H", 0.8333, 0.0, 0.3493], ["H", 0.6667, 0.1667, 0.3493], ["H", 0.8333, 0.5, 0.3493], ["H", 0.0, 0.8333, 0.3493], ["H", 0.0, 0.3333, 0.3493], ["Si", 0.9974, 0.4982, 0.9992], ["Si", 0.165, 0.8368, 0.9986], ["Si", 0.9995, 0.0013, 0.002], ["Si", 0.1706, 0.3355, 0.9999], ["Si", 0.3331, 0.6662, 0.9984], ["Si", 0.3313, 0.1644, 0.0011], ["Si", 0.5008, 0.5034, 0.9996], ["Si", 0.669, 0.8351, 0.0002], ["Si", 0.4991, 0.0019, 0.9987], ["Si", 0.6677, 0.3332, 0.9999], ["Si", 0.8305, 0.6647, 0.0016], ["Si", 0.8357, 0.1674, 0.0006], ["C", 0.1654, 0.6679, 0.0121], ["C", 0.333, 0.9996, 0.0146], ["C", 0.167, 0.167, 0.0146], ["C", 0.3353, 0.5017, 0.0145], ["C", 0.5005, 0.8349, 0.0126], ["C", 0.4997, 0.3345, 0.013], ["C", 0.665, 0.6674, 0.0146], ["C", 0.8334, 0.0014, 0.0147], ["C", 0.6683, 0.1669, 0.0139], ["C", 0.8325, 0.4992, 0.0144], ["C", 0.9977, 0.833, 0.0144], ["C", 0.0019, 0.3338, 0.0139], ["Si", 0.1666, 0.667, 0.0552], ["Si", 0.3333, 0.9995, 0.0562], ["Si", 0.167, 0.1669, 0.0566], ["Si", 0.3339, 0.5005, 0.0562], ["Si", 0.4998, 0.8336, 0.0555], ["Si", 0.4999, 0.3337, 0.056], ["Si", 0.6657, 0.6666, 0.0565], ["Si", 0.8331, 0.0003, 0.0567], ["Si", 0.6669, 0.1666, 0.0561], ["Si", 0.8332, 0.4995, 0.0563], ["Si", 0.9999, 0.8331, 0.0564], ["Si", 0.0004, 0.3336, 0.0561], ["C", 0.1667, 0.5, 0.0702], ["C", 0.3333, 0.8333, 0.0702], ["C", 0.1667, 1.0, 0.0702], ["C", 0.3333, 0.3333, 0.0702], ["C", 0.5, 0.6667, 0.0702], ["C", 0.5, 0.1667, 0.0702], ["C", 0.6667, 0.5, 0.0702], ["C", 0.8333, 0.8333, 0.0702], ["C", 0.6667, 1.0, 0.0702], ["C", 0.8333, 0.3333, 0.0702], ["C", 0.0, 0.6667, 0.0702], ["C", 0.0, 0.1667, 0.0702], ["Si", 0.1667, 0.5, 0.1125], ["Si", 0.3333, 0.8333, 0.1125], ["Si", 0.1667, 1.0, 0.1125], ["Si", 0.3333, 0.3333, 0.1125], ["Si", 0.5, 0.6667, 0.1125], ["Si", 0.5, 0.1667, 0.1125], ["Si", 0.6667, 0.5, 0.1125], ["Si", 0.8333, 0.8333, 0.1125], ["Si", 0.6667, 1.0, 0.1125], ["Si", 0.8333, 0.3333, 0.1125], ["Si", 0.0, 0.6667, 0.1125], ["Si", 0.0, 0.1667, 0.1125], ["C", 0.1667, 0.6667, 0.1266], ["C", 0.3333, 0.0, 0.1266], ["C", 0.1667, 0.1667, 0.1266], ["C", 0.3333, 0.5, 0.1266], ["C", 0.5, 0.8333, 0.1266], ["C", 0.5, 0.3333, 0.1266], ["C", 0.6667, 0.6667, 0.1266], ["C", 0.8333, 0.0, 0.1266], ["C", 0.6667, 0.1667, 0.1266], ["C", 0.8333, 0.5, 0.1266], ["C", 0.0, 0.8333, 0.1266], ["C", 0.0, 0.3333, 0.1266], ["Si", 0.1667, 0.6667, 0.1688], ["Si", 0.3333, 0.0, 0.1688], ["Si", 0.1667, 0.1667, 0.1688], ["Si", 0.3333, 0.5, 0.1688], ["Si", 0.5, 0.8333, 0.1688], ["Si", 0.5, 0.3333, 0.1688], ["Si", 0.6667, 0.6667, 0.1688], ["Si", 0.8333, 0.0, 0.1688], ["Si", 0.6667, 0.1667, 0.1688], ["Si", 0.8333, 0.5, 0.1688], ["Si", 0.0, 0.8333, 0.1688], ["Si", 0.0, 0.3333, 0.1688], ["C", 1.0, 0.5, 0.1827], ["C", 0.1667, 0.8333, 0.1827], ["C", 0.0, 0.0, 0.1827], ["C", 0.1667, 0.3333, 0.1827], ["C", 0.3333, 0.6667, 0.1827], ["C", 0.3333, 0.1667, 0.1827], ["C", 0.5, 0.5, 0.1827], ["C", 0.6667, 0.8333, 0.1827], ["C", 0.5, 1.0, 0.1827], ["C", 0.6667, 0.3333, 0.1827], ["C", 0.8333, 0.6667, 0.1827], ["C", 0.8333, 0.1667, 0.1827], ["Si", 1.0, 0.5, 0.2251], ["Si", 0.1667, 0.8333, 0.2251], ["Si", 0.0, 0.0, 0.2251], ["Si", 0.1667, 0.3333, 0.2251], ["Si", 0.3333, 0.6667, 0.2251], ["Si", 0.3333, 0.1667, 0.2251], ["Si", 0.5, 0.5, 0.2251], ["Si", 0.6667, 0.8333, 0.2251], ["Si", 0.5, 1.0, 0.2251], ["Si", 0.6667, 0.3333, 0.2251], ["Si", 0.8333, 0.6667, 0.2251], ["Si", 0.8333, 0.1667, 0.2251], ["C", 0.1667, 0.6667, 0.2391], ["C", 0.3333, 0.0, 0.2391], ["C", 0.1667, 0.1667, 0.2391], ["C", 0.3333, 0.5, 0.2391], ["C", 0.5, 0.8333, 0.2391], ["C", 0.5, 0.3333, 0.2391], ["C", 0.6667, 0.6667, 0.2391], ["C", 0.8333, 0.0, 0.2391], ["C", 0.6667, 0.1667, 0.2391], ["C", 0.8333, 0.5, 0.2391], ["C", 0.0, 0.8333, 0.2391], ["C", 0.0, 0.3333, 0.2391], ["H", 0.1667, 0.6667, 0.2631], ["H", 0.3333, 0.0, 0.2631], ["H", 0.1667, 0.1667, 0.2631], ["H", 0.3333, 0.5, 0.2631], ["H", 0.5, 0.8333, 0.2631], ["H", 0.5, 0.3333, 0.2631], ["H", 0.6667, 0.6667, 0.2631], ["H", 0.8333, 0.0, 0.2631], ["H", 0.6667, 0.1667, 0.2631], ["H", 0.8333, 0.5, 0.2631], ["H", 0.0, 0.8333, 0.2631], ["H", 0.0, 0.3333, 0.2631], ["Al", 0.8585, 0.0231, 0.6686], ["O", 0.2993, 0.9537, 0.7804], ["O", 0.1562, 0.8605, 0.9632], ["O", 0.5332, 0.2973, 0.8143], ["Al", 0.6462, 0.393, 0.7179], ["O", 0.5236, 0.8944, 0.7524], ["O", 0.1754, 0.3087, 0.7559], ["O", 0.8456, 0.1614, 0.9627], ["O", 0.478, 0.2237, 0.9118], ["O", 0.1273, 0.4644, 0.8503], ["Ta", 0.6921, 0.6547, 0.9334], ["Al", 0.1893, 0.2415, 0.6749], ["O", 0.0228, 0.2131, 0.8101], ["O", 0.9942, 0.3665, 0.9076], ["Al", 0.4945, 0.1696, 0.9468], ["O", 0.1514, 0.485, 0.797], ["Al", 0.1549, 0.8084, 0.6843], ["O", 0.1756, 0.3443, 0.6465], ["Al", 0.5271, 0.8574, 0.6693], ["O", 0.4963, 0.0196, 0.9628], ["O", 0.0302, 0.8633, 0.6954], ["O", 0.5349, 0.0716, 0.8222], ["O", 0.975, 0.0172, 0.8544], ["Al", 0.5409, 0.6243, 0.7332], ["O", 0.704, 0.7702, 0.7499], ["Al", 0.8546, 0.2059, 0.8898], ["O", 0.7031, 0.3392, 0.6494], ["O", 0.7327, 0.3672, 0.7503], ["O", 0.5169, 0.4432, 0.729], ["O", 0.0042, 0.0138, 0.9647], ["Al", 0.8452, 0.2994, 0.7355], ["O", 0.5492, 0.225, 0.6975], ["Al", 0.6468, 0.3309, 0.8992], ["O", 0.2881, 0.4105, 0.6957], ["Ta", 0.4329, 0.724, 0.888], ["Al", 0.0492, 0.016, 0.715], ["O", 0.9341, 0.6507, 0.7616], ["O", 0.8301, 0.3456, 0.8042], ["O", 0.0153, 0.4413, 0.744], ["Al", 0.1399, 0.9723, 0.7798], ["O", 0.6352, 0.5749, 0.8442], ["O", 0.5134, 0.7065, 0.6988], ["O", 0.8134, 0.124, 0.7448], ["Al", 0.3195, 0.3552, 0.7307], ["O", 0.2223, 0.6866, 0.753], ["O", 0.9995, 0.5032, 0.6479], ["Al", 0.673, 0.2548, 0.8283], ["O", 0.8728, 0.0665, 0.9068], ["O", 0.3937, 0.7647, 0.8086], ["O", 0.2517, 0.1633, 0.712], ["Al", 0.8837, 0.4949, 0.6759], ["O", 0.9734, 0.475, 0.9635], ["Al", 0.6765, 0.1844, 0.6728], ["O", 0.5038, 0.5191, 0.9615], ["O", 0.0116, 0.9415, 0.7513], ["Al", 0.5416, 0.4699, 0.8118], ["O", 0.8062, 0.6495, 0.9655], ["Al", 0.3771, 0.0981, 0.8124], ["Al", 0.9969, 0.3631, 0.8215], ["Al", 0.1931, 0.4971, 0.7583], ["O", 0.8475, 0.2053, 0.8505], ["O", 0.558, 0.6989, 0.9153], ["O", 0.6584, 0.3178, 0.9633], ["O", 0.7185, 0.5287, 0.905], ["Al", 0.0492, 0.6212, 0.738], ["O", 0.3264, 0.1515, 0.9637], ["Al", 0.1989, 0.2835, 0.7941], ["O", 0.8461, 0.6738, 0.6493], ["O", 0.0481, 0.6314, 0.6991], ["O", 0.2974, 0.4919, 0.9075], ["O", 0.7375, 0.2408, 0.9133], ["Al", 0.9601, 0.9591, 0.8924], ["O", 0.3705, 0.6918, 0.651], ["Al", 0.3652, 0.1115, 0.6901], ["O", 0.98, 0.8638, 0.803], ["Al", 0.2979, 0.5695, 0.8238], ["O", 0.7155, 0.9437, 0.8167], ["O", 0.0165, 0.1388, 0.6934], ["O", 0.1704, 0.826, 0.6468], ["Ta", 0.8006, 0.5872, 0.8578], ["O", 0.2518, 0.153, 0.7917], ["Al", 0.8788, 0.071, 0.8307], ["O", 0.8192, 0.3241, 0.6974], ["Al", 0.1571, 0.0078, 0.9454], ["O", 0.8097, 0.8854, 0.6993], ["Al", 0.5477, 0.9115, 0.8293], ["O", 0.842, 0.8323, 0.9202], ["O", 0.9439, 0.7809, 0.8687], ["Al", 0.359, 0.8281, 0.7736], ["O", 0.6913, 0.5699, 0.7859], ["Al", 0.3949, 0.5588, 0.6726], ["O", 0.1242, 0.0245, 0.9094], ["O", 0.4199, 0.6261, 0.854], ["Al", 0.8504, 0.7598, 0.7722], ["Al", 0.0532, 0.9125, 0.8402], ["O", 0.3198, 0.9359, 0.6983], ["O", 0.5216, 0.0125, 0.6498], ["Al", 0.8098, 0.4893, 0.7839], ["Al", 0.8462, 0.7432, 0.685], ["O", 0.6492, 0.0079, 0.6945], ["O", 0.8842, 0.5817, 0.8231], ["O", 0.2428, 0.6877, 0.8915], ["O", 0.2358, 0.9941, 0.8371], ["O", 0.7168, 0.3662, 0.8621], ["Ta", 0.6895, 0.9406, 0.7318], ["O", 0.6988, 0.846, 0.9638], ["O", 0.375, 0.5501, 0.7496], ["O", 0.7733, 0.5582, 0.6993], ["O", 0.3606, 0.4391, 0.8101], ["O", 0.82, 0.1546, 0.6497], ["Al", 0.8455, 0.9968, 0.9443], ["Al", 0.1522, 0.4942, 0.8897], ["O", 0.3072, 0.1677, 0.6546], ["O", 0.3349, 0.6498, 0.9627], ["O", 0.5414, 0.9044, 0.8693], ["O", 0.9824, 0.9995, 0.6465], ["Al", 0.3267, 0.4971, 0.9455], ["Al", 0.879, 0.3258, 0.9412], ["O", 0.4984, 0.5142, 0.6499], ["O", 0.1896, 0.3437, 0.964], ["O", 0.6779, 0.864, 0.6486]]}, "structure_after_r2scan": {"lattice_angstrom": [[9.228, 5.328, 0.0], [-9.228, 5.328, 0.0], [0.0, 0.0, 44.751]], "sites_fractional": [["Si", 0.9997, 0.5005, 0.6123], ["Si", 0.1655, 0.8309, 0.6119], ["Si", 0.0012, 0.0044, 0.6108], ["Si", 0.1685, 0.3377, 0.6103], ["Si", 0.3358, 0.6691, 0.6116], ["Si", 0.3291, 0.1659, 0.6155], ["Si", 0.5012, 0.5022, 0.6133], ["Si", 0.6692, 0.8364, 0.611], ["Si", 0.5019, 0.002, 0.6124], ["Si", 0.6738, 0.336, 0.6134], ["Si", 0.8351, 0.6708, 0.6126], ["Si", 0.8321, 0.1652, 0.6124], ["C", 0.1682, 0.6658, 0.5981], ["C", 0.3341, 0.0024, 0.6], ["C", 0.1696, 0.1696, 0.5981], ["C", 0.3361, 0.5037, 0.5976], ["C", 0.5009, 0.8357, 0.5982], ["C", 0.5009, 0.3324, 0.6013], ["C", 0.6672, 0.6682, 0.5986], ["C", 0.8338, 0.0015, 0.5972], ["C", 0.6674, 0.1677, 0.5984], ["C", 0.8343, 0.5035, 0.5983], ["C", 0.0013, 0.8364, 0.5982], ["C", 0.9983, 0.3325, 0.5984], ["Si", 0.1669, 0.666, 0.5561], ["Si", 0.3337, 0.0013, 0.5568], ["Si", 0.1678, 0.167, 0.5561], ["Si", 0.334, 0.5011, 0.5559], ["Si", 0.4999, 0.8336, 0.5559], ["Si", 0.4998, 0.3326, 0.5573], ["Si", 0.6667, 0.6667, 0.5563], ["Si", 0.8333, 0.0003, 0.5556], ["Si", 0.6668, 0.1669, 0.5562], ["Si", 0.8332, 0.5006, 0.5563], ["Si", 0.9999, 0.8336, 0.5562], ["Si", 0.9991, 0.3327, 0.5562], ["C", 0.1667, 0.5, 0.5422], ["C", 0.3333, 0.8333, 0.5422], ["C", 0.1667, 1.0, 0.5422], ["C", 0.3333, 0.3333, 0.5422], ["C", 0.5, 0.6667, 0.5422], ["C", 0.5, 0.1667, 0.5422], ["C", 0.6667, 0.5, 0.5422], ["C", 0.8333, 0.8333, 0.5422], ["C", 0.6667, 1.0, 0.5422], ["C", 0.8333, 0.3333, 0.5422], ["C", 0.0, 0.6667, 0.5422], ["C", 0.0, 0.1667, 0.5422], ["Si", 0.1667, 0.5, 0.4998], ["Si", 0.3333, 0.8333, 0.4998], ["Si", 0.1667, 1.0, 0.4998], ["Si", 0.3333, 0.3333, 0.4998], ["Si", 0.5, 0.6667, 0.4998], ["Si", 0.5, 0.1667, 0.4998], ["Si", 0.6667, 0.5, 0.4998], ["Si", 0.8333, 0.8333, 0.4998], ["Si", 0.6667, 1.0, 0.4998], ["Si", 0.8333, 0.3333, 0.4998], ["Si", 0.0, 0.6667, 0.4998], ["Si", 0.0, 0.1667, 0.4998], ["C", 0.1667, 0.6667, 0.4858], ["C", 0.3333, 0.0, 0.4858], ["C", 0.1667, 0.1667, 0.4858], ["C", 0.3333, 0.5, 0.4858], ["C", 0.5, 0.8333, 0.4858], ["C", 0.5, 0.3333, 0.4858], ["C", 0.6667, 0.6667, 0.4858], ["C", 0.8333, 0.0, 0.4858], ["C", 0.6667, 0.1667, 0.4858], ["C", 0.8333, 0.5, 0.4858], ["C", 0.0, 0.8333, 0.4858], ["C", 0.0, 0.3333, 0.4858], ["Si", 0.1667, 0.6667, 0.4436], ["Si", 0.3333, 0.0, 0.4436], ["Si", 0.1667, 0.1667, 0.4436], ["Si", 0.3333, 0.5, 0.4436], ["Si", 0.5, 0.8333, 0.4436], ["Si", 0.5, 0.3333, 0.4436], ["Si", 0.6667, 0.6667, 0.4436], ["Si", 0.8333, 0.0, 0.4436], ["Si", 0.6667, 0.1667, 0.4436], ["Si", 0.8333, 0.5, 0.4436], ["Si", 0.0, 0.8333, 0.4436], ["Si", 0.0, 0.3333, 0.4436], ["C", 1.0, 0.5, 0.4296], ["C", 0.1667, 0.8333, 0.4296], ["C", 0.0, 0.0, 0.4296], ["C", 0.1667, 0.3333, 0.4296], ["C", 0.3333, 0.6667, 0.4296], ["C", 0.3333, 0.1667, 0.4296], ["C", 0.5, 0.5, 0.4296], ["C", 0.6667, 0.8333, 0.4296], ["C", 0.5, 1.0, 0.4296], ["C", 0.6667, 0.3333, 0.4296], ["C", 0.8333, 0.6667, 0.4296], ["C", 0.8333, 0.1667, 0.4296], ["Si", 1.0, 0.5, 0.3873], ["Si", 0.1667, 0.8333, 0.3873], ["Si", 0.0, 0.0, 0.3873], ["Si", 0.1667, 0.3333, 0.3873], ["Si", 0.3333, 0.6667, 0.3873], ["Si", 0.3333, 0.1667, 0.3873], ["Si", 0.5, 0.5, 0.3873], ["Si", 0.6667, 0.8333, 0.3873], ["Si", 0.5, 1.0, 0.3873], ["Si", 0.6667, 0.3333, 0.3873], ["Si", 0.8333, 0.6667, 0.3873], ["Si", 0.8333, 0.1667, 0.3873], ["C", 0.1667, 0.6667, 0.3732], ["C", 0.3333, 0.0, 0.3732], ["C", 0.1667, 0.1667, 0.3732], ["C", 0.3333, 0.5, 0.3732], ["C", 0.5, 0.8333, 0.3732], ["C", 0.5, 0.3333, 0.3732], ["C", 0.6667, 0.6667, 0.3732], ["C", 0.8333, 0.0, 0.3732], ["C", 0.6667, 0.1667, 0.3732], ["C", 0.8333, 0.5, 0.3732], ["C", 0.0, 0.8333, 0.3732], ["C", 0.0, 0.3333, 0.3732], ["H", 0.1667, 0.6667, 0.3493], ["H", 0.3333, 0.0, 0.3493], ["H", 0.1667, 0.1667, 0.3493], ["H", 0.3333, 0.5, 0.3493], ["H", 0.5, 0.8333, 0.3493], ["H", 0.5, 0.3333, 0.3493], ["H", 0.6667, 0.6667, 0.3493], ["H", 0.8333, 0.0, 0.3493], ["H", 0.6667, 0.1667, 0.3493], ["H", 0.8333, 0.5, 0.3493], ["H", 0.0, 0.8333, 0.3493], ["H", 0.0, 0.3333, 0.3493], ["Si", 0.9955, 0.495, 0.999], ["Si", 0.1639, 0.8338, 0.9986], ["Si", 0.9987, 0.9985, 0.002], ["Si", 0.1686, 0.333, 0.0], ["Si", 0.3322, 0.6639, 0.9982], ["Si", 0.3292, 0.1618, 0.0013], ["Si", 0.4996, 0.5003, 0.0], ["Si", 0.6673, 0.8317, 0.0002], ["Si", 0.498, 0.9986, 0.9991], ["Si", 0.6642, 0.3302, 0.9997], ["Si", 0.8293, 0.6618, 0.0016], ["Si", 0.8345, 0.1644, 0.0009], ["C", 0.1643, 0.6651, 0.0118], ["C", 0.3318, 0.9972, 0.0146], ["C", 0.1654, 0.1649, 0.0145], ["C", 0.334, 0.4996, 0.0144], ["C", 0.4993, 0.832, 0.0125], ["C", 0.4974, 0.3318, 0.0134], ["C", 0.6642, 0.6649, 0.0146], ["C", 0.8323, 0.9985, 0.0146], ["C", 0.6674, 0.1649, 0.0137], ["C", 0.831, 0.4963, 0.0141], ["C", 0.9966, 0.8304, 0.0142], ["C", 0.0005, 0.3315, 0.0139], ["Si", 0.1663, 0.6665, 0.0551], ["Si", 0.333, 0.9991, 0.0562], ["Si", 0.1667, 0.1666, 0.0566], ["Si", 0.3337, 0.5001, 0.0561], ["Si", 0.4996, 0.833, 0.0555], ["Si", 0.4994, 0.3332, 0.0561], ["Si", 0.6655, 0.6662, 0.0565], ["Si", 0.8329, 0.9998, 0.0567], ["Si", 0.6669, 0.1664, 0.056], ["Si", 0.8329, 0.4989, 0.0562], ["Si", 0.9996, 0.8326, 0.0563], ["Si", 0.0002, 0.3332, 0.0561], ["C", 0.1667, 0.5, 0.0702], ["C", 0.3333, 0.8333, 0.0702], ["C", 0.1667, 1.0, 0.0702], ["C", 0.3333, 0.3333, 0.0702], ["C", 0.5, 0.6667, 0.0702], ["C", 0.5, 0.1667, 0.0702], ["C", 0.6667, 0.5, 0.0702], ["C", 0.8333, 0.8333, 0.0702], ["C", 0.6667, 1.0, 0.0702], ["C", 0.8333, 0.3333, 0.0702], ["C", 0.0, 0.6667, 0.0702], ["C", 0.0, 0.1667, 0.0702], ["Si", 0.1667, 0.5, 0.1125], ["Si", 0.3333, 0.8333, 0.1125], ["Si", 0.1667, 1.0, 0.1125], ["Si", 0.3333, 0.3333, 0.1125], ["Si", 0.5, 0.6667, 0.1125], ["Si", 0.5, 0.1667, 0.1125], ["Si", 0.6667, 0.5, 0.1125], ["Si", 0.8333, 0.8333, 0.1125], ["Si", 0.6667, 1.0, 0.1125], ["Si", 0.8333, 0.3333, 0.1125], ["Si", 0.0, 0.6667, 0.1125], ["Si", 0.0, 0.1667, 0.1125], ["C", 0.1667, 0.6667, 0.1266], ["C", 0.3333, 0.0, 0.1266], ["C", 0.1667, 0.1667, 0.1266], ["C", 0.3333, 0.5, 0.1266], ["C", 0.5, 0.8333, 0.1266], ["C", 0.5, 0.3333, 0.1266], ["C", 0.6667, 0.6667, 0.1266], ["C", 0.8333, 0.0, 0.1266], ["C", 0.6667, 0.1667, 0.1266], ["C", 0.8333, 0.5, 0.1266], ["C", 0.0, 0.8333, 0.1266], ["C", 0.0, 0.3333, 0.1266], ["Si", 0.1667, 0.6667, 0.1688], ["Si", 0.3333, 0.0, 0.1688], ["Si", 0.1667, 0.1667, 0.1688], ["Si", 0.3333, 0.5, 0.1688], ["Si", 0.5, 0.8333, 0.1688], ["Si", 0.5, 0.3333, 0.1688], ["Si", 0.6667, 0.6667, 0.1688], ["Si", 0.8333, 0.0, 0.1688], ["Si", 0.6667, 0.1667, 0.1688], ["Si", 0.8333, 0.5, 0.1688], ["Si", 0.0, 0.8333, 0.1688], ["Si", 0.0, 0.3333, 0.1688], ["C", 1.0, 0.5, 0.1827], ["C", 0.1667, 0.8333, 0.1827], ["C", 0.0, 0.0, 0.1827], ["C", 0.1667, 0.3333, 0.1827], ["C", 0.3333, 0.6667, 0.1827], ["C", 0.3333, 0.1667, 0.1827], ["C", 0.5, 0.5, 0.1827], ["C", 0.6667, 0.8333, 0.1827], ["C", 0.5, 1.0, 0.1827], ["C", 0.6667, 0.3333, 0.1827], ["C", 0.8333, 0.6667, 0.1827], ["C", 0.8333, 0.1667, 0.1827], ["Si", 1.0, 0.5, 0.2251], ["Si", 0.1667, 0.8333, 0.2251], ["Si", 0.0, 0.0, 0.2251], ["Si", 0.1667, 0.3333, 0.2251], ["Si", 0.3333, 0.6667, 0.2251], ["Si", 0.3333, 0.1667, 0.2251], ["Si", 0.5, 0.5, 0.2251], ["Si", 0.6667, 0.8333, 0.2251], ["Si", 0.5, 1.0, 0.2251], ["Si", 0.6667, 0.3333, 0.2251], ["Si", 0.8333, 0.6667, 0.2251], ["Si", 0.8333, 0.1667, 0.2251], ["C", 0.1667, 0.6667, 0.2391], ["C", 0.3333, 0.0, 0.2391], ["C", 0.1667, 0.1667, 0.2391], ["C", 0.3333, 0.5, 0.2391], ["C", 0.5, 0.8333, 0.2391], ["C", 0.5, 0.3333, 0.2391], ["C", 0.6667, 0.6667, 0.2391], ["C", 0.8333, 0.0, 0.2391], ["C", 0.6667, 0.1667, 0.2391], ["C", 0.8333, 0.5, 0.2391], ["C", 0.0, 0.8333, 0.2391], ["C", 0.0, 0.3333, 0.2391], ["H", 0.1667, 0.6667, 0.2631], ["H", 0.3333, 0.0, 0.2631], ["H", 0.1667, 0.1667, 0.2631], ["H", 0.3333, 0.5, 0.2631], ["H", 0.5, 0.8333, 0.2631], ["H", 0.5, 0.3333, 0.2631], ["H", 0.6667, 0.6667, 0.2631], ["H", 0.8333, 0.0, 0.2631], ["H", 0.6667, 0.1667, 0.2631], ["H", 0.8333, 0.5, 0.2631], ["H", 0.0, 0.8333, 0.2631], ["H", 0.0, 0.3333, 0.2631], ["Al", 0.8458, 0.0087, 0.6695], ["O", 0.2866, 0.9315, 0.7794], ["O", 0.155, 0.8553, 0.9631], ["O", 0.5204, 0.2757, 0.8132], ["Al", 0.6333, 0.3726, 0.7175], ["O", 0.5107, 0.8724, 0.7515], ["O", 0.1618, 0.2848, 0.7558], ["O", 0.8473, 0.1554, 0.9628], ["O", 0.4744, 0.1984, 0.9114], ["O", 0.1212, 0.445, 0.85], ["Ta", 0.6905, 0.6414, 0.9331], ["Al", 0.163, 0.2141, 0.6724], ["O", 0.0131, 0.19, 0.8105], ["O", 0.0023, 0.3476, 0.9076], ["Al", 0.4882, 0.1602, 0.9477], ["O", 0.139, 0.4612, 0.7968], ["Al", 0.1439, 0.7913, 0.6843], ["O", 0.185, 0.3511, 0.6465], ["Al", 0.519, 0.8351, 0.6694], ["O", 0.4949, 0.0133, 0.9631], ["O", 0.0181, 0.846, 0.6952], ["O", 0.5223, 0.0498, 0.8211], ["O", 0.9608, 0.9887, 0.8546], ["Al", 0.5231, 0.6016, 0.7311], ["O", 0.6878, 0.7447, 0.7488], ["Al", 0.854, 0.1925, 0.8901], ["O", 0.7015, 0.329, 0.6496], ["O", 0.7179, 0.3435, 0.7499], ["O", 0.5033, 0.4216, 0.7277], ["O", 0.0025, 0.0078, 0.9645], ["Al", 0.8319, 0.2761, 0.7359], ["O", 0.539, 0.2061, 0.6965], ["Al", 0.643, 0.3142, 0.8999], ["O", 0.2709, 0.3814, 0.6951], ["Ta", 0.4295, 0.7098, 0.8875], ["Al", 0.0409, 0.9983, 0.7159], ["O", 0.9195, 0.6261, 0.7611], ["O", 0.8171, 0.3198, 0.8039], ["O", 0.0022, 0.4192, 0.7436], ["Al", 0.1254, 0.9479, 0.7804], ["O", 0.6261, 0.5557, 0.8429], ["O", 0.4939, 0.6835, 0.6972], ["O", 0.8001, 0.1016, 0.7455], ["Al", 0.3042, 0.3304, 0.73], ["O", 0.2093, 0.6631, 0.7531], ["O", 0.9948, 0.4966, 0.6479], ["Al", 0.6579, 0.233, 0.8275], ["O", 0.8658, 0.05, 0.9073], ["O", 0.3831, 0.7436, 0.8078], ["O", 0.2388, 0.1383, 0.7123], ["Al", 0.8763, 0.4707, 0.6767], ["O", 0.9715, 0.469, 0.9631], ["Al", 0.6663, 0.1669, 0.6724], ["O", 0.5023, 0.514, 0.9616], ["O", 0.9972, 0.9173, 0.7515], ["Al", 0.53, 0.4492, 0.811], ["O", 0.8043, 0.6422, 0.9655], ["Al", 0.3639, 0.0751, 0.8113], ["Al", 0.9858, 0.3398, 0.8217], ["Al", 0.1793, 0.4728, 0.7581], ["O", 0.8449, 0.1869, 0.851], ["O", 0.5627, 0.6906, 0.9137], ["O", 0.6451, 0.3134, 0.9634], ["O", 0.7094, 0.5104, 0.9047], ["Al", 0.0378, 0.6, 0.7381], ["O", 0.322, 0.1468, 0.9636], ["Al", 0.1877, 0.2614, 0.7939], ["O", 0.8358, 0.6762, 0.6487], ["O", 0.0395, 0.6139, 0.6992], ["O", 0.3024, 0.4835, 0.908], ["O", 0.748, 0.2401, 0.9138], ["Al", 0.9567, 0.948, 0.8932], ["O", 0.3616, 0.6784, 0.6498], ["Al", 0.3539, 0.0938, 0.6896], ["O", 0.9637, 0.8375, 0.803], ["Al", 0.2875, 0.5486, 0.8234], ["O", 0.7056, 0.925, 0.8163], ["O", 0.0001, 0.1199, 0.6957], ["O", 0.1629, 0.8182, 0.647], ["Ta", 0.7878, 0.5621, 0.8572], ["O", 0.2399, 0.1307, 0.7911], ["Al", 0.8689, 0.0484, 0.8311], ["O", 0.8104, 0.3014, 0.6975], ["Al", 0.1547, 0.0011, 0.9454], ["O", 0.794, 0.8621, 0.6987], ["Al", 0.5369, 0.8911, 0.8285], ["O", 0.843, 0.8171, 0.9202], ["O", 0.9361, 0.7514, 0.8683], ["Al", 0.3467, 0.8063, 0.7729], ["O", 0.678, 0.5465, 0.785], ["Al", 0.3642, 0.5256, 0.6698], ["O", 0.1231, 0.0158, 0.909], ["O", 0.4115, 0.6089, 0.8535], ["Al", 0.835, 0.7346, 0.7718], ["Al", 0.0382, 0.8831, 0.8401], ["O", 0.3092, 0.9184, 0.6982], ["O", 0.517, 0.0007, 0.6498], ["Al", 0.7959, 0.4651, 0.7837], ["Al", 0.8332, 0.7221, 0.6857], ["O", 0.6442, 0.9896, 0.6941], ["O", 0.8688, 0.5544, 0.8222], ["O", 0.2385, 0.6702, 0.8909], ["O", 0.2201, 0.9667, 0.8353], ["O", 0.7021, 0.3415, 0.8618], ["Ta", 0.6784, 0.9188, 0.7318], ["O", 0.6957, 0.8394, 0.9636], ["O", 0.3589, 0.5261, 0.7482], ["O", 0.7641, 0.5354, 0.6982], ["O", 0.3497, 0.4189, 0.8095], ["O", 0.8143, 0.1448, 0.6498], ["Al", 0.8426, 0.9884, 0.9452], ["Al", 0.1554, 0.4776, 0.889], ["O", 0.3011, 0.1571, 0.654], ["O", 0.3358, 0.647, 0.9624], ["O", 0.533, 0.8891, 0.8683], ["O", 0.9977, 0.0281, 0.647], ["Al", 0.327, 0.4928, 0.9463], ["Al", 0.8942, 0.3194, 0.9409], ["O", 0.4926, 0.5071, 0.6493], ["O", 0.1854, 0.3412, 0.964], ["O", 0.6751, 0.8559, 0.648]]}, "definitions": "The barrier for holes is the channel's valence edge less the insulator's, and that for electrons is the insulator's conduction edge less the channel's. By our own rule, the glass's valence edge passes over one filled level for every 20 anions, which in oxides usually puts it 0.2 to 0.7 eV under the highest, and with nitrogen can put it further. Its conduction edge passes over up to as many empty levels that are spread over fewer than ten atoms.", "run_times": ["r²SCAN and HSE06 on the channel's crystal (8 atoms): 8 s on 16 vCPUs (Intel Xeon).", "melt, quench and vibrations of the glass with PET-MAD, 6 runs (120 atoms): 1,662 to 2,682 s each on 4 vCPUs (AMD EPYC).", "r²SCAN relaxation of the glass in the DFT code, 6 runs (120 atoms): 97 to 299 s each on 16 vCPUs (AMD EPYC, Intel Xeon).", "levels of the glass in the DFT code, once with HSE06 and twice with dielectric-dependent PBE0, 6 runs (120 atoms): 149 to 371 s each on 16 vCPUs (AMD EPYC, Intel Xeon).", "melt and quench of the insulator on the channel with PET-MAD, 10 runs (289 atoms): 625 to 1,471 s each on 16 vCPUs (AMD EPYC, Intel Xeon).", "r²SCAN relaxation of the stack in the DFT code, 10 runs (385 atoms): 147 to 243 s each on 16 vCPUs (AMD EPYC)."]}